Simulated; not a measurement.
{"formula": "RuOsP4", "space_group": "P2/m", "property": "Bader charges", "method": {"name": "r²SCAN, with Bader's analysis of the density", "program": "our DFT code", "known_error": "In our tests on over 100 crystals, our DFT code's and VASP's mean charges of an element differed by 0.01 e in the median, and by about 0.3 e at most, in perchlorates, where our DFT code's match a calculation with all the electrons."}, "notes": ["A Bader charge is not an oxidation state: in a salt it's usually smaller, and in an alloy it also counts how the atoms share the space.", "Our own script averages the atoms' charges, and gives any maximum of the density on a bond between two like atoms of a non-metal or metalloid to those atoms.", "The values leave out spin–orbit coupling."], "structure": {"cell": {"a": 5.108, "b": 2.922, "c": 5.906, "beta": 90.06}, "sites": [["Ru", "1a", 0, 0, 0], ["Os", "1h", 0.5, 0.5, 0.5], ["P", "2m", 0.1628, 0, 0.6272], ["P", "2n", 0.3367, 0.5, 0.1264]], "relaxed_in": "r²SCAN", "starting_structure": "a calculated one from the Open Quantum Materials Database"}, "values": {"mean_charges_e": {"Ru": 0.18, "Os": 0.15, "P": -0.08}, "mean_basin_volumes_Å3": {"Ru": 14.2, "Os": 15.4, "P": 14.6}}, "ground_state": {"method": "r²SCAN", "program": "our DFT code", "energy_above_hull_meV_per_atom": 0, "magnetic_order": "none"}, "notes_on_the_results": {"notes": ["The remaining notes are on the crystal's structure and ground state.", "At its size, the gap in r²SCAN is typically 20 to 40% too narrow, by our tests, and can be under half the real one."]}, "run_times": {"this_property": ["Our DFT code, r²SCAN single point with Bader charges (6 atoms, 420 k-points): 24 s on 4 vCPUs (Intel Xeon)."]}}